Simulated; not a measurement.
{"formula": "DyPSe3S", "space_group": "P-1", "property": "point defect", "of": {"defect": "S vacancy"}, "method": {"name": "r²SCAN+rVV10 supercell at one k-point, searched from several starting structures in PBEsol, corrected for its size, and set against HSE06's band edges", "program": "VASP 6.6.1, with our DFT code for the band edges and the permittivity, and pydefect 0.10.1 for the correction", "known_error": "Seven anion vacancies' levels were 0.6 eV from measured ones on average; formation energies were 0.5 eV off for Schottky and Frenkel pairs, nearly all in halides, and a like calculation of neutral oxygen vacancies was 0.8 eV off."}, "notes": ["Charges from +2 to 0 were calculated, in a supercell of 48 atoms whose images lie 11.0 Å apart. There, at one mean-value k-point, away from Γ, VASP relaxed six defect structures with PBEsol, and then, with r²SCAN+rVV10, the best at each charge that the defect held. A relaxation stops, often at its first step in the second functional, once it is predicted to gain under 4 meV more in the first or 8 meV in the second, and that gain is counted. One that runs out of steps may have up to 50 meV left. The size correction (after Kumagai and Oba) uses a static permittivity of 5.5 to 10.9 by axis.", "The remaining notes are on the crystal's structure and ground state.", "Dy is calculated as trivalent, with its 4f electrons held in the core, so their moment and levels are left out. Its PAW file is pslibrary's, regenerated with an added f projector that was set by agreement with VASP.", "The gap in r²SCAN+rVV10 is typically 20 to 30% too narrow, by our tests."], "caution": "Some of these results are doubtful; see the notes after them.", "structure": {"cell": {"a": 6.641, "b": 6.8, "c": 7.163, "alpha": 84.93, "beta": 88.43, "gamma": 80.18}, "sites": [["Dy", "2i", 0.2116, 0.1968, 0.0656], ["P", "2i", 0.3076, 0.7705, 0.7989], ["Se", "2i", 0.0737, 0.0423, 0.7344], ["Se", "2i", 0.1222, 0.5321, 0.7683], ["Se", "2i", 0.4267, 0.2612, 0.3841], ["S", "2i", 0.3951, 0.7777, 0.073]], "relaxed_in": "r²SCAN+rVV10", "starting_structure": "a calculated one from the Open Quantum Materials Database"}, "values": {"host_band_gap_eV": 2.12, "stable_charges": [1, 0], "further_charges_may_be_stable": true, "transition_levels": [{"charges": "+1/0", "above_valence_band_eV": 0.75, "below_conduction_band_eV": 1.38}], "formation_energy_with_fermi_level_at_valence_band_top_eV": {"+2": 0.81, "+1": 0.51, "0": 1.25}, "formation_energy_with_fermi_level_in_mid_gap_eV": 1.25, "growth_for_these_energies": {"favours_the_defect": "most", "chemical_potentials_from_elements_at_0_K_eV": {"S": -0.52}, "in_equilibrium_with": ["the phases into which the crystal would decompose, in its place", "solid DyPS₄ from the Materials Project", "solid DyPSe₄ from OQMD", "solid Dy₈Se₁₅ (structure by analogy)", "solid PSe from the Materials Project"]}, "opposite_growth": {"chemical_potentials_from_elements_at_0_K_eV": {"S": -0.37}, "in_equilibrium_with": ["the phases into which the crystal would decompose, in its place", "elemental Se", "solid DyPS₄ from the Materials Project", "solid DyPSe₄ from OQMD"], "adds_to_formation_energy_eV": 0.14}, "unpaired_electrons": {"+1": 1, "0": 0}, "capture_of_a_carrier": {"charge_before": 1, "captures": "electron", "zero_phonon_line_eV": 1.38, "relaxation_energy_eV": 0.46, "mean_phonon_energy_meV": null, "huang_rhys_factor": null, "classical_barrier_to_nonradiative_capture_eV": null, "emission_peak_if_radiative_eV": 0.92, "emission_width_at_300_K_eV": 0.39}}, "ground_state": {"method": "r²SCAN+rVV10", "program": "our DFT code", "energy_above_hull_meV_per_atom": 12, "magnetic_order_without_4f_moments": "none"}, "notes_on_the_results": {"notes": ["Aligned by the mean electrostatic potential, HSE06's valence-band top lies 0.29 eV below r²SCAN+rVV10's, and its conduction-band bottom 0.27 eV above r²SCAN+rVV10's, whose gap is 1.57 eV with the supercell's settings. The 4f electrons of Dy are held in the core, so any band edge, level or trapping that they would bring is left out. Unless it is said below, a deep level stays put while those edges move, so its depth changes by that edge's shift.", "At a charge of +1, with one unpaired electron and 84% of the atoms' spin on one P and three Se, one Se atom nearby moves 3.5 Å, into the empty site, and then has 1 P at 2.23 Å and 2 Dy at 2.94 to 3.01 Å. At a charge of 0, one Se atom nearby moves 1.3 Å towards the site, and then has 1 P at 2.26 Å and 2 Dy at 2.77 to 2.83 Å.", "At a charge of +2 it or the atoms near it can rearrange, but the best such structure that was found misses being stable by 0.31 eV where it comes nearest: one Se atom nearby moves 1.6 Å towards the site, and then has 1 P at 2.16 Å and 2 Dy at 2.86 to 2.98 Å.", "These energies put the crystal 12 meV per atom above its competing phases of other formulas, which is within the functional's error, so it is taken as level with them, which narrows the chemical potentials' range or fixes them.", "At a charge of +1 the defect can capture an electron from the conduction-band bottom, which frees 1.38 eV. The atoms then rearrange, by 26.5 amu^½ Å in mass-weighted distance, and give 0.46 eV to phonons, so the emission peaks at 0.92 eV. Of that relaxation, 0.09 eV is the correction for the cell's size, mostly for the ions' polarisation beyond it. The motion and its forces are only those within the cell. An atom moves by 1.5 Å or more, so that distance is too long if a like site lies nearer. By the forces that set off that motion, the phonons' mean energy is 35 meV, and so the Huang–Rhys factor is 13. That makes the band 0.30 eV wide at half its height in the cold, and 0.39 eV at 300 K. The two states' parabolas cross 0.46 eV up, which is the classical barrier to capture without light. Any error in HSE06's gap passes into these energies. One pair of parabolas doesn't describe so long a move, so the phonons' energy, the Huang–Rhys factor and the barrier can't be trusted. In our tests in GaN, this method's emission peaks were 0.15 to 0.9 eV too low.", "No run was made at a negative charge, since the search stops where PBEsol shows no level of the defect's own for more electrons, so such a state isn't ruled out.", "At a charge of +1 it has in effect become Se on S's site beside a vacancy of Se. No barrier to that change was calculated, so a plain vacancy may persist, with other levels. Only the nearest neighbours are listed, so longer bonds may be left out."]}, "run_times": {"this_property": ["Our DFT code, r²SCAN single point (12 atoms, 36 k-points): 14 s on 4 vCPUs (Intel Xeon).", "Our DFT code, r²SCAN single point (12 atoms, 140 k-points): 19 s on 16 vCPUs (Intel Xeon).", "Our DFT code, r²SCAN single point with band energies, 2 runs (12 atoms, 36 k-points): 10 s (bands at 66 k-points) and 12 s (bands at 126 k-points) on 16 vCPUs (AMD EPYC).", "Our DFT code, r²SCAN single point with band energies, 2 runs (12 atoms): 24 s (36 k-points, bands at 15 k-points) and 33 s (60 k-points, bands at 4 k-points) on 4 vCPUs (Intel Xeon).", "Our DFT code, HSE06 single point with band energies (12 atoms, 36 k-points, bands at 5 k-points): 3.9 min on 16 vCPUs (AMD EPYC).", "Our DFT code, r²SCAN DFPT Γ-point phonons, permittivity and Born charges with their ground state (12 atoms, 48 k-points, 576-point k-mesh for the field's response in a reduced basis): 11 min on 16 vCPUs (AMD EPYC).", "pydefect, finite-size charge corrections, 7 runs: 2 to 4 s each on 4 vCPUs, summing to 16 s.", "Its runs, timed or not, include those on the perfect crystal, and any on an element, but not those behind its hull of competing phases."]}}